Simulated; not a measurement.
{"formula": "Sr2PtAuN", "space_group": "P4/mmm", "property": "orbital make-up of the electronic states", "method": {"name": "r²SCAN, with Löwdin's projections of the states", "program": "our DFT code", "known_error": "In our tests on 61 crystals, our DFT code and VASP agreed within 0.05 eV on a centre and 1 point on a share nine times in ten, but another choice of orbitals often changes a share by 10 to 60% of itself, and typically moves a centre by 0.1 eV, or by 0.3 for an early metal's d and 0.7 for a metal's p."}, "notes": ["Our DFT code projects the states on free atoms' orbitals, made orthogonal by Löwdin's method, and our own script averages over energy, so counts and shares are approximate.", "A shell's centre is the mean energy of the middle 80% of its filled states, over all its element's atoms, and its marks are the means around their 10% and 90% points. Its count includes its share of the bonds, so a formally empty shell has one too.", "What a shell has below the lowest energy that is counted, as in the 2s bands of N, O and F, is left out, so its count can be short.", "Energies are from the Fermi level, and states are counted down to −12 eV. A shell may have gaps between its marks, so its centre is a mean and needn't be a level. Weight in a distant band can pull a mark far out, and the centre too.", "Densities of states are of both spins, and are converged to about 5%, except beside narrow peaks and in dips. Those at the Fermi level are averaged over about 0.1 eV, so beside a steep edge they take in its tail.", "The rest of the states lies in shells that aren't named, such as most elements' outer s, or in no orbital, as between the atoms. Most metals' empty p shells aren't projected on, so their neighbours' counts and shares take in part of that weight.", "The empty d shell of Sr is projected on for the shares, and not for the counts.", "The d shell of Sr is wide enough to take in part of the neighbours' states, so its weight at the Fermi level can be too high.", "These states are calculated without spin–orbit coupling, which would split Au 5d and Pt 5d."], "structure": {"cell": {"a": 5.383, "c": 3.843}, "sites": [["Sr", "2e", 0, 0.5, 0.5], ["Pt", "1a", 0, 0, 0], ["Au", "1c", 0.5, 0.5, 0], ["N", "1b", 0, 0, 0.5]], "relaxed_in": "r²SCAN", "starting_structure": "a calculated one from the Alexandria database"}, "values": {"filled_shells": {"Pt 5d": {"electrons_per_atom": 8.6, "centre_eV": -4.06, "lower_mark_eV": -6.4, "upper_mark_eV": -2.2}, "Au 5d": {"electrons_per_atom": 9.9, "centre_eV": -4.68, "lower_mark_eV": -5.0, "upper_mark_eV": -4.1}, "N 2p": {"electrons_per_atom": 4.4, "centre_eV": -4.71, "lower_mark_eV": -7.7, "upper_mark_eV": -1.3}}, "states_at_the_fermi_level_per_eV_per_atom": 0.37, "mean_states_per_eV_per_atom_in_ranges_from_the_fermi_level": {"−1.5 to 0 eV": 0.27, "−0.3 to 0 eV": 0.35, "0 to 0.3 eV": 0.46, "0 to 1.5 eV": 0.53}, "shares_at_the_fermi_level_percent": {"Sr 4d": 40, "Pt 5d": 18, "N 2p": 16, "Au 5d": 1, "the rest": 25}, "states_at_the_fermi_level_per_eV_per_atom_of_its_element": {"Sr 4d": 0.37, "Pt 5d": 0.33, "Au 5d": 0.023, "N 2p": 0.29}}, "ground_state": {"method": "r²SCAN", "program": "our DFT code", "energy_above_hull_meV_per_atom": 33, "magnetic_order": "none"}, "notes_on_the_results": {"notes": ["Within 1.5 eV of the Fermi level the density of states, per eV and atom and averaged over about 0.1 eV, is highest (0.80) at +0.75 eV. It stays above half of that from +0.12 to +1.28 eV. Within 1.5 eV of the Fermi level it is lowest (0.16) at the lower end of that range."]}, "run_times": {"this_property": ["Our DFT code, r²SCAN single point with density of states, 2 runs (5 atoms, 441 k-points, 2,448-point k-mesh for the density of states): 25 to 26 s each on 4 vCPUs (AMD EPYC).", "Of these, the runs added for the analysis of the shells (methods run: r²SCAN) used 1.7 vCPU-minutes.", "Of these, the runs added for the analysis of the Fermi level (methods run: r²SCAN) used 1.7 vCPU-minutes.", "A calculation may also rest on runs that weren't added for it."]}}